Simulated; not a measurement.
{"formula": "CsHI4", "space_group": "P-1", "property": "electric field gradients and quadrupole couplings", "method": {"name": "r²SCAN+rVV10", "program": "dft", "known_error": "In our tests on 74 crystals, 83 quadrupole couplings of various elements lay typically 10% from the measured ones, and within 25% four times in five, though small ones can be far off."}, "notes": ["The gradients are for atoms at rest. Vzz is the tensor's principal value of largest size. A coupling is the size of eQVzz/h, for the isotope's tabulated quadrupole moment Q (Stone, IAEA, INDC(NDS)-0833, 2021). A site's number counts its element's sites in the structure's order.", "Spin–orbit coupling is left out, which can move the gradients at and beside I. In our tests it moved some heavy elements' by next to nothing, and Bi's in Bi₂Se₃ by over half.", "Our tests had no ²H.", "The remaining notes are on the crystal's structure and ground state.", "The gap of a halide in r²SCAN+rVV10 is typically 25 to 35% too narrow, by our tests.", "With spin–orbit coupling a gap in r²SCAN+rVV10 is usually too narrow, so it needn't be nearer the real one than the gap without."], "caution": "The crystal's structure or ground state is in some doubt; see the notes after the results.", "values": {"sites": {"Cs": {"Vzz_1e21_V_per_m2": 4.16, "asymmetry": 0.34, "isotope": "133Cs", "quadrupole_coupling_size_MHz": 0.345, "highest_NQR_line_MHz": 0.073}, "H": {"Vzz_1e21_V_per_m2": 1.11, "asymmetry": 0.02, "isotope": "2H", "quadrupole_coupling_size_MHz": 0.076, "highest_NQR_line_MHz": 0.058}, "I1": {"Vzz_1e21_V_per_m2": 81.7, "asymmetry": 0.11, "Vzz_axis": "towards a neighbouring H", "isotope": "127I", "quadrupole_coupling_size_MHz": 1358, "highest_NQR_line_MHz": 407}, "I2": {"Vzz_1e21_V_per_m2": 71.4, "asymmetry": 0.08, "Vzz_axis": "towards a neighbouring I", "isotope": "127I", "quadrupole_coupling_size_MHz": 1187, "highest_NQR_line_MHz": 356}, "I3": {"Vzz_1e21_V_per_m2": 128, "asymmetry": 0.02, "Vzz_axis": "towards a neighbouring I", "isotope": "127I", "quadrupole_coupling_size_MHz": 2125, "highest_NQR_line_MHz": 637}, "I4": {"Vzz_1e21_V_per_m2": 67.8, "asymmetry": 0.26, "Vzz_axis": "towards a neighbouring I", "isotope": "127I", "quadrupole_coupling_size_MHz": 1129, "highest_NQR_line_MHz": 334}}}, "structure": {"cell": {"a": 7.817, "b": 7.566, "c": 9.218, "alpha": 106.96, "beta": 100.72, "gamma": 92.56}, "sites": [["Cs", "2i", 0.1813, 0.2212, 0.353], ["H", "2i", 0.3273, 0.2196, 0.8951], ["I", "2i", 0.1205, 0.2342, 0.916], ["I", "2i", 0.2984, 0.6604, 0.7208], ["I", "2i", 0.3297, 0.7401, 0.4312], ["I", "2i", 0.3743, 0.795, 0.1361]], "relaxed_in": "r²SCAN+rVV10", "starting_structure": "a calculated one from the Alexandria database"}, "ground_state": {"method": "r²SCAN+rVV10", "program": "dft", "energy_above_hull_meV_per_atom": 37, "magnetic_order": "none"}, "notes_on_the_results": {"notes": ["By Löwdin's projections, I1's p orbital along the axis of Vzz holds 1.26 electrons, and the two across it 1.93 each on average; I2's p orbital along the axis of Vzz holds 1.43 electrons, and the two across it 1.89 each on average; I3's p orbital along the axis of Vzz holds 1.13 electrons, and the two across it 1.90 each on average. These counts move charge from anions to cations, so they compare only between sites with like neighbours, and to about 0.03 electron. In our tests such counts followed large changes of a gradient, but not always those of about 10%.", "The remaining notes are on the crystal's structure and ground state.", "The crystal's relaxation moved far from the starting structure.", "Started from a learned potential's guess instead, DFT relaxes the crystal into another form, with space group P-1 and 41.24 Å³ per atom, which is 15 meV per atom lower, and which the energy above the hull doesn't count."]}, "run_times": {"this_property": ["r²SCAN+rVV10 single point with electric field gradients (12 atoms, 96 k-points): 10 s on 16 vCPUs (AMD EPYC).", "r²SCAN+rVV10 single point (12 atoms, 96 k-points): 15 s on 16 vCPUs (AMD EPYC).", "Together these used 6.7 vCPU-minutes."]}}